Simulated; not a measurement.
{"formula": "Pb7Cl2F12", "space_group": "P-6", "property": "lattice thermal conductivity", "of": {"temperature_K": 300}, "method": {"name": "harmonic phonons by finite displacements in r²SCAN", "program": "Our DFT code for the forces and phonopy 4.13 for the interpolation, with our own scripts for the force constants and sums", "known_error": "In our tests of r²SCAN, 11 of 136 crystals with a measured structure had an imaginary mode, and in 7 crystals whose lowest mode was at 20i to 73i cm⁻¹, VASP's lay within 9 cm⁻¹ of it."}, "notes": ["The vibrations are calculated without spin–orbit coupling, which can shift them with such heavy atoms.", "The remaining notes are on the crystal's structure and ground state.", "Without spin–orbit coupling, the gap in r²SCAN of a halide of Tl or Pb is typically about 10% too narrow.", "With spin–orbit coupling a gap in r²SCAN is usually too narrow, so it needn't be nearer the real one than the gap without."], "caution": "Some of these results are doubtful; see the notes after them.", "structure": {"cell": {"a": 10.253, "c": 3.972}, "sites": [["Pb", "1a", 0, 0, 0], ["Pb", "3j", 0.4147, 0.1069, 0], ["Pb", "3k", 0.1132, 0.7143, 0.5], ["Cl", "1c", "1/3", "2/3", 0], ["Cl", "1f", "2/3", "1/3", 0.5], ["F", "3j", 0.1135, 0.278, 0], ["F", "3j", 0.432, 0.3836, 0], ["F", "3k", 0.0374, 0.4254, 0.5], ["F", "3k", 0.2073, 0.1302, 0.5]], "relaxed_in": "r²SCAN", "starting_structure": "a measured one from the Crystallography Open Database"}, "values": {"conductivity_W_per_m_K": null}, "ground_state": {"method": "r²SCAN", "program": "our DFT code", "energy_above_hull_meV_per_atom": 0, "magnetic_order": "none"}, "notes_on_the_results": {"notes": ["No conductivity was calculated, since the Boltzmann equation needs every phonon to be real.", "There are imaginary modes at 4 of the 4 wavevectors that were calculated. The lowest calculated mode is 41i cm⁻¹ at Γ. It has 82% of its kinetic energy on Pb and 17% on F, and moves the atoms mostly along c. Pb moves furthest. So the crystal would distort at 0 K, unless zero-point motion prevents it. Heat can make such a structure stable, which harmonic phonons can't show."]}, "run_times": {"this_property": ["Our DFT code, r²SCAN single point (21 atoms, 72 k-points): 21 s on 4 vCPUs (AMD EPYC).", "Our DFT code, r²SCAN single point, 115 runs: from 11 s (21 atoms, 72 k-points) to 55 s (42 atoms, 36 k-points) on 16 vCPUs (AMD EPYC), summing to 49 min.", "Our DFT code, r²SCAN DFPT permittivity and Born charges with their ground state (21 atoms, 54 k-points, further k-points of its own for the field's response): 19 s on 16 vCPUs (AMD EPYC).", "phonopy, phonon spectrum and thermal properties from given force constants (21 atoms): 7 s on 4 vCPUs (AMD EPYC).", "phonopy, phonon density of states from given force constants (21 atoms): 4 s on 4 vCPUs (AMD EPYC).", "Together these used 13 vCPU-hours."]}}